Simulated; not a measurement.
{"formula": "Ba2NdSbO6", "space_group": "R-3", "property": "point defect", "of": {"defect": "Sb vacancy"}, "method": {"name": "HSE06 supercell at one k-point, with the atoms held where r²SCAN left them after a search in PBEsol, and corrected for its size", "program": "VASP 6.6.1, with our DFT code for the band gap and the permittivities, and pydefect 0.10.1 for the correction"}, "notes": ["Charges from +3 to −5 were calculated, in a supercell of 60 atoms whose images lie 10.5 Å apart. There, at one mean-value k-point, away from Γ, VASP relaxed 70 defect structures with PBEsol, and then, with r²SCAN, the best at each charge that the defect held. A relaxation stops, often at its first step in the second functional, once it is predicted to gain under 4 meV more in the first or 8 meV in the second, and that gain is counted. One that runs out of steps may have up to 50 meV left. The size correction (after Kumagai and Oba) uses a static permittivity of 21 to 26 by axis.", "Only the nearest neighbours are listed, so longer bonds may be left out.", "The remaining notes are on the crystal's structure and ground state.", "Nd is calculated as trivalent, with its 4f electrons held in the core, so their moment and levels are left out. Its PAW file is pslibrary's, regenerated with an added f projector that was set by agreement with VASP.", "The gap in r²SCAN is usually too narrow, but the 4f levels that are left out, above all Pr's and Tb's, can really lie inside a wide gap, and make the real one narrower still.", "The ground state's values with spin–orbit coupling are our DFT code's without it, plus the changes that VASP finds in r²SCAN, since our DFT code can't add it with our PAW files that hold 4f electrons in the core."], "caution": "Some of these results are doubtful; see the notes after them.", "structure": {"cell": {"a": 6.087, "c": 14.798}, "sites": [["Ba", "6c", 0, 0, 0.251], ["Nd", "3a", 0, 0, 0], ["Sb", "3b", 0, 0, 0.5], ["O", "18f", 0.0273, 0.4727, 0.2443]], "relaxed_in": "r²SCAN", "starting_structure": "a calculated one from the Materials Project"}, "values": {"host_band_gap_eV": 5.73, "stable_charges": [3, 1, -1, -5], "further_charges_may_be_stable": true, "transition_levels": [{"charges": "+3/+1", "above_valence_band_eV": 1.73, "below_conduction_band_eV": 3.99}, {"charges": "+1/-1", "above_valence_band_eV": 2.03, "below_conduction_band_eV": 3.69}, {"charges": "-1/-5", "above_valence_band_eV": null, "below_conduction_band_eV": null}]}, "ground_state": {"method": "r²SCAN", "program": "our DFT code", "energy_above_hull_meV_per_atom": 0, "magnetic_order_without_4f_moments": "none"}, "notes_on_the_results": {"notes": ["VASP then ran HSE06 on ten of the defect's structures and on the perfect cell, with the atoms held. Those are the states that were stable in r²SCAN or might become so, and the hybrid hasn't tested any other charge. The valence-band top is the perfect cell's highest level, moved by r²SCAN's step from its k-point to the true top, and the gap of 5.7 eV is HSE06's by our DFT code. These values leave out spin–orbit coupling, which hardly changes the ground state's gap. The 4f electrons of Nd are held in the core, so any band edge, level or trapping that they would bring is left out.", "A hybrid can put a charge's structures and spins in another order than r²SCAN does, and tends to favour bonds between anions. So any other one that r²SCAN had relaxed was to be repeated too, if by r²SCAN's differences of energy it would come within 0.2 eV of being stable in HSE06, or within 0.8 eV where it has more such bonds than r²SCAN's choice. That added two runs, at a charge of −1 and −3, but none of them changes the stable states.", "As the Fermi level rises through the gap, the defect's charge goes from +3 to +1, then −1, then −5. (+3/+1) lies 1.73 eV above the valence-band top and 3.99 eV below the conduction-band bottom. It takes more than one electron at once (negative U), and there the charge +2 lies 0.45 eV higher. (+1/−1) lies 2.03 eV above the valence-band top and 3.69 eV below the conduction-band bottom. It takes more than one electron at once (negative U), and there the charge 0 lies 0.24 eV higher.", "At a charge of −5, its 6 nearest O (at first 2.00 Å away) move about 0.25 Å outwards. At a charge of −1, one O atom nearby moves 1.7 Å, and then has 2 O at 1.46 Å. At a charge of +1, one O atom nearby moves 1.6 Å, and then has 2 O at 1.44 to 1.47 Å, while one other O atom moves 1.0 Å, and 5 atoms have between them formed 3 O–O bonds of 1.44 to 1.48 Å. At a charge of +3, one O atom nearby moves 1.4 Å, and then has 2 O at 1.45 Å, while one other O atom moves 1.4 Å, and 6 atoms have between them formed 4 O–O bonds of 1.45 Å.", "At a charge of 0, HSE06 leaves a force of 2.6 eV/Å, net of any in the perfect cell, on an atom of a localised state that misses being stable by 0.24 eV, so that state might gain up to some tenths of an eV by relaxing.", "At a charge of −2 and −3 at least one starting structure didn't settle, or rearranged the whole cell, and is left out. At a charge of −3 or above, the vacancy's holes can bond the anions around it in many ways. So further starting structures brought those anions together, or moved one towards the empty site. The most promising new structures, if any, were also relaxed in r²SCAN, and count where it finds them clearly lower. A still lower one isn't ruled out. At a charge of −5 the correction for the cell's size is 4.4 eV. It takes the charge as a point, and hasn't been tested here at so high a charge, so what rests on that state is less sure than usual.", "HSE06 often makes so wide a gap too narrow, by a few tenths of an eV or, in the widest, by over 2 eV, so levels may lie further from one edge or both than is given, and one just inside the true gap may be missed.", "Separate calculations, on this crystal or similar ones, suggest that, at a charge of −3, −4 or −5, the vacancy may have a lower structure than this search found, in which an atom of another element has left its own site for the empty one. So the values that this is estimated to change most aren't given, and others may be off by some tenths of an eV. The other values and notes are for the structures that were found, which may persist behind a barrier that wasn't calculated."], "on_the_method": {"known_error": "This sort of defect wasn't checked systematically, but donors' levels deeper than 0.1 eV were 0.3 eV from measured ones on average, and anion vacancies' 0.5 eV."}}, "run_times": {"this_property": ["Our DFT code, r²SCAN single point (10 atoms, 4×4×4 k-mesh): 4 s on 4 vCPUs (AMD EPYC).", "Our DFT code, HSE06 single point with band energies (10 atoms, 3×3×3 k-mesh, bands at 1 k-point): 17 s on 16 vCPUs (Intel Xeon).", "Our DFT code, r²SCAN single point with band energies (10 atoms, 5×5×5 k-mesh, bands at 4 k-points): 8 s on 4 vCPUs (Intel Xeon).", "Our DFT code, r²SCAN DFPT Γ-point phonons, permittivity and Born charges with their ground state (10 atoms, 4×4×4 k-mesh, 4×4×4 k-mesh for the field's response in a reduced basis, 8×8×8 k-mesh for the sum of the electric susceptibility): 2.8 min on 16 vCPUs (AMD EPYC).", "pydefect, finite-size charge corrections, 101 runs: 1 to 4 s each on 4 vCPUs, summing to 3.8 min.", "Its runs, timed or not, include those on the perfect crystal, and the semilocal search for the defect's structures."]}}